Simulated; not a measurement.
{"formula": "YPt2Si2", "space_group": "P4/nmm", "property": "relaxed structure and formation energy", "method": {"name": "r²SCAN", "program": "our DFT code", "known_error": "On alloys and other crystals with few anions or none in our tests, it missed measured formation enthalpies by 0.05 eV per atom and volumes by 1.5% on average."}, "notes": ["A learned potential took the relaxation's first steps, and DFT finished it. No distortion of lower symmetry was looked for, except any that an order of spins or orbitals brings, so the crystal may be unstable against one.", "The values with spin–orbit coupling rest on a further run, with no atom moved. All the others leave it out. In our tests on six compounds, our DFT code and VASP differed by 0.01 eV per atom on average in the coupling's effect on the formation energy.", "The hull is built from a list of measured and predicted phases of these elements, in the same method. Most of those were relaxed by a learned potential and then loosely by DFT, which in a few left the potential's cell as it was.", "In our tests the cohesive energies of 22 transition metals missed by 0.4 eV per atom on average, and a compound carries its elements' errors in proportion.", "The states at the Fermi level are averaged over about 0.1 eV.", "A label such as Pt1 counts that element's sites, in the structure's order.", "The formation energy is relative to hcp Y (ferromagnetic in r²SCAN, unlike the real metal; the moments lower it by about 40 meV per atom), fcc Pt and diamond Si."], "structure": {"origin_choice": 2, "cell": {"a": 4.171, "c": 9.857}, "sites": [["Y", "2c", 0.25, 0.25, 0.253], ["Pt", "2a", 0.75, 0.25, 0], ["Pt", "2c", 0.25, 0.25, 0.6243], ["Si", "2b", 0.75, 0.25, 0.5], ["Si", "2c", 0.25, 0.25, 0.8663]], "relaxed_in": "r²SCAN", "before_relaxation": {"source": "a calculated one from the Materials Project", "space_group": "P4/nmm", "origin_choice": 2, "cell": {"a": 4.16, "c": 9.908}, "sites": [["Y", "2c", 0.25, 0.25, 0.2535], ["Pt", "2a", 0.75, 0.25, 0], ["Pt", "2c", 0.25, 0.25, 0.6247], ["Si", "2b", 0.75, 0.25, 0.5], ["Si", "2c", 0.25, 0.25, 0.8654]]}}, "values": {"formation_energy_eV_per_atom": -1.168, "energy_above_hull_meV_per_atom": 0, "cohesive_energy_eV_per_atom": 6.13, "band_gap_eV": 0.0, "states_at_fermi_level_per_eV_per_atom": 0.44, "unenhanced_sommerfeld_coefficient_mJ_per_K2_per_mol_of_atoms": 1.04, "density_g_per_cm3": 10.37, "volume_Å3_per_atom": 17.15, "magnetic_order": "none", "formation_energy_with_spin_orbit_eV_per_atom": -1.157, "band_gap_with_spin_orbit_eV": 0.0, "states_at_fermi_level_with_spin_orbit_per_eV_per_atom": 0.44, "dimensions_of_bonding": 3, "is_polar": false, "nearest_neighbours_Å": {"Pt–Si": 2.39, "Y–Si": 3.18}, "neighbours": {"Y": "8 Si (4 at 3.18 and 4 at 3.21 Å) and 8 Pt (4 at 3.19 and 4 at 3.25 Å) [1 more Si at 3.81 Å]", "Pt1": "4 Si at 2.47 Å, 4 Pt at 2.95 Å and 4 Y at 3.25 Å", "Pt2": "5 Si (1 at 2.39 and 4 at 2.42 Å) and 4 Y at 3.19 Å", "Si1": "4 Pt at 2.42 Å, 4 Si at 2.95 Å and 4 Y at 3.21 Å", "Si2": "5 Pt (1 at 2.39 and 4 at 2.47 Å) and 4 Y at 3.18 Å"}, "lowest_mixture_of_other_formulas": [{"formula": "Y2Pt3Si5", "space_group": "Ibam", "share_of_atoms": 0.4, "formation_energy_eV_per_atom": -1.024, "structure_is_by_analogy": true}, {"formula": "YPt3Si2", "space_group": "C2/m", "share_of_atoms": 0.32, "formation_energy_eV_per_atom": -1.109, "structure_is_from": "Alexandria"}, {"formula": "Y5Pt9Si7", "space_group": "P-6", "share_of_atoms": 0.28, "formation_energy_eV_per_atom": -1.213, "structure_is_by_analogy": true}], "energy_above_that_mixture_meV_per_atom": -63}, "measured": ["The measured superconducting critical temperature is 1.5 K (quoted by Ibuka and Imai, arXiv:1601.06479, 2016)."], "notes_on_the_results": {"notes": ["Learned potentials relaxed some other structures of this formula and put them higher, and DFT didn't calculate them. The nearest is in space group I4/mmm, and is estimated to lie about 70 meV per atom higher.", "The relaxed crystal is itself among the listed phases, one from the Materials Project, and the Materials Project or the COD lists a sample in its space group.", "No lower state came from starting with parallel or opposed spins."]}, "run_times": {"relaxation_and_ground_state": ["Our DFT code, r²SCAN single point, 10 runs: from 4 s (10 atoms, 196 k-points, light settings) to 44 s (20 atoms, 98 k-points, spin-polarised, light settings) on 4 vCPUs, summing to 2.5 min.", "Our DFT code, r²SCAN single point, 2 runs (20 atoms, spin-polarised, light settings): 14 s (100 k-points) and 25 s (108 k-points) on 16 vCPUs.", "Our DFT code, r²SCAN relaxation (10 atoms, 256 k-points, 5 steps): 9 s on 16 vCPUs (AMD EPYC).", "Our DFT code, r²SCAN single point with band energies (10 atoms, 256 k-points, bands at 144 k-points): 7 s on 16 vCPUs (AMD EPYC).", "Our DFT code, r²SCAN single point with density of states (10 atoms, 147 k-points, 1,176-point k-mesh for the density of states): 9 s on 4 vCPUs (AMD EPYC).", "Our DFT code, r²SCAN+SOC single point with density of states (10 atoms, 147 k-points, 1,176-point k-mesh for the density of states): 81 s on 16 vCPUs (Intel Xeon).", "Together these used 47 vCPU-minutes."]}}